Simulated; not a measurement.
{"material": "amorphous As₃₁Se₆₉", "nominal_atomic_percent": {"As": 31.0, "Se": 69.0}, "how_its_cells_were_made": "A learned potential (a NEP) cooled 6 melts of about 100 atoms (starting temperature 1200 K) at 0.7 K/ps, under 0.3 GPa, and another, PET-MAD, annealed them. VASP, in r²SCAN+rVV10 without spin, then relaxed each glass's atoms and volume at 0 K. The melts were cooled under a load, which was chosen to bring six trial glasses near their measured densities. So fast a quench leaves more disorder than a real glass has, and the composition may really crystallise or unmix.", "cell": "Number 6 of 6. One cell's values scatter about the glass's.", "atoms_in_the_cell": {"As": 32, "Se": 71}, "structure": {"method": "A learned potential's quench, last relaxed in r²SCAN+rVV10 by our DFT code.", "cubic_cell_side_angstrom": 14.484, "positions_angstrom": {"As": [[5.45, 4.67, 9.23], [13.78, 9.22, 8.46], [10.08, 13.77, 13.08], [12.84, 1.78, 5.27], [5.17, 8.93, 3.86], [3.29, 2.06, 6.76], [0.01, 8.78, 2.24], [11.62, 3.97, 2.97], [0.12, 5.76, 13.83], [6.28, 13.14, 8.13], [0.03, 6.39, 6.48], [11.49, 13.54, 10.04], [13.53, 13.44, 13.82], [2.01, 2.56, 0.03], [6.79, 14.38, 11.27], [9.57, 10.56, 4.1], [2.7, 5.18, 11.25], [11.31, 7.58, 4.3], [4.85, 10.04, 7.33], [10.32, 14.31, 6.22], [1.61, 11.53, 10.18], [11.35, 7.48, 0.52], [2.03, 5.93, 3.19], [8.08, 3.67, 3.21], [6.65, 0.57, 2.41], [8.6, 2.84, 10.8], [4.53, 3.78, 1.72], [1.8, 12.25, 0.71], [0.6, 13.75, 7.16], [5.05, 12.91, 0.34], [7.7, 3.31, 14.09], [13.1, 11.1, 4.66]], "Se": [[8.47, 9.36, 11.01], [5.55, 0.85, 0.29], [12.12, 11.9, 8.39], [6.05, 4.53, 6.88], [3.71, 0.16, 5.36], [11.78, 14.24, 4.35], [7.67, 5.1, 1.32], [2.22, 7.99, 1.84], [11.6, 10.78, 2.81], [8.45, 12.51, 14.29], [3.27, 9.75, 10.18], [9.97, 7.73, 11.67], [2.14, 2.84, 11.32], [0.65, 10.81, 3.4], [4.72, 10.97, 5.14], [3.57, 12.57, 2.29], [1.78, 11.68, 7.77], [10.04, 2.6, 13.85], [13.82, 14.12, 10.33], [5.87, 7.43, 12.77], [14.27, 9.33, 14.35], [4.41, 2.32, 11.66], [6.41, 9.93, 1.99], [0.37, 5.85, 11.39], [2.64, 8.88, 12.28], [2.71, 2.35, 2.39], [6.52, 8.05, 10.62], [7.73, 2.91, 7.23], [3.23, 12.93, 13.3], [1.5, 13.93, 4.95], [2.07, 6.97, 5.37], [6.99, 10.85, 8.08], [12.87, 8.85, 5.58], [0.44, 14.23, 1.15], [4.58, 9.25, 13.53], [14.2, 3.43, 14.48], [8.59, 9.15, 2.32], [10.43, 6.38, 6.25], [10.15, 8.04, 7.88], [7.08, 8.11, 5.05], [5.4, 2.23, 9.53], [1.05, 7.56, 8.39], [5.63, 7.78, 6.89], [3.17, 4.7, 14.35], [6.92, 12.28, 12.46], [1.82, 0.99, 8.32], [12.05, 7.67, 9.22], [10.85, 3.17, 5.13], [10.24, 12.03, 7.0], [9.22, 7.37, 13.91], [8.12, 13.81, 5.28], [13.6, 0.86, 12.3], [12.24, 5.94, 13.38], [14.14, 10.17, 10.65], [13.6, 2.6, 3.12], [8.63, 12.64, 3.33], [7.46, 4.59, 12.08], [12.93, 5.9, 3.6], [0.18, 3.99, 7.0], [1.62, 3.18, 5.35], [11.52, 13.94, 0.55], [3.16, 5.19, 8.8], [11.98, 9.61, 14.07], [10.75, 3.34, 11.72], [6.02, 2.45, 3.85], [11.16, 12.0, 11.85], [8.82, 1.65, 2.09], [8.2, 14.01, 9.29], [9.17, 3.99, 8.75], [4.96, 13.22, 10.21], [4.41, 5.67, 3.24]]}}, "density": {"method": "The volume that VASP's r²SCAN+rVV10 gave after the learned potential's quench.", "known_error": "It was about 4% under the measured density in 32 chalcogenide glasses and films.", "g_per_cm3": 4.37}, "thermal_conductivity": {"method": "Calculated by the harmonic theory of Allen and Feldman, in r²SCAN+rVV10 without spin, by our plane-wave PAW DFT code. That relaxed the cell's atoms again at its volume, to 0.003 eV/Å, and found its force constants by perturbation theory, at 300 eV and Γ. They were interpolated to 4×4×4 wavevectors, with the long-ranged forces of the Born charges. A mode's diffusivity sums its couplings to the others by the heat flux, and we gave that sum's delta function a Gaussian's standard deviation of 0.36 meV, which is four spacings of the lower half of the modes. The modes have Bose–Einstein statistics, and the structure is frozen at every temperature. Anharmonicity, the long free paths of sound waves, any electrons' heat and a film's interfaces are left out.", "known_error": "It usually reads low, and it failed its check on changes. For about 35 chalcogenide glasses and films at room temperature, it gave a median of about 0.75 of the measured value, and 0.6 to 1.15 for eight in ten. Most bulk selenides read about 0.7, as did Ge₂Sb₂Te₅, the best-measured film, while one laboratory's films and two Te-rich glasses mostly read high. It followed the changes among bulk Ge–Ga–Se glasses, but among like tellurides it did worse than assuming none. Other temperatures are unchecked, and many such glasses soften or crystallise below 600 K.", "cautions": ["Some of these results are doubtful; see the notes after them."], "at_300_k_w_per_m_k": 0.133, "along_x_y_and_z_at_300_k_w_per_m_k": [0.148, 0.125, 0.126], "by_temperature_w_per_m_k": {"100 K": 0.12, "150 K": 0.127, "200 K": 0.13, "250 K": 0.132, "300 K": 0.133, "400 K": 0.134, "500 K": 0.134, "600 K": 0.135}, "notes_on_the_results": {"cautions": ["In this cell, some interpolated modes away from Γ are imaginary, and are left out."]}}, "dielectric_response": {"method": "Perturbation theory in r²SCAN+rVV10 by our DFT code, on one shifted k-point, with the ions' part from the harmonic modes at Γ. One soft mode can dominate that part in a cell.", "known_error": "These weren't checked against measurements, and defect levels in a quenched cell's gap can inflate them. In 99 chalcogenide cells the electronic constant was a median 6% above that of a method in VASP, and the static one 9%.", "electronic_dielectric_constant": 7.9, "static_dielectric_constant": 10.6, "mean_born_charges_e": {"As": 1.65, "Se": -0.74}}, "run_times": ["r²SCAN+rVV10 relaxation, perturbation theory with a field and Allen–Feldman sums in our DFT code (103 atoms): 1,296 s on 16 vCPUs (AMD EPYC)."]}